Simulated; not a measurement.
{"formula": "Na2CuHgCl6", "space_group": "P1", "property": "refractive index and optical absorption", "method": {"name": "r²SCAN+rVV10 by independent particles, moved to HSE06's gap, without excitons, local fields, phonons or spin–orbit coupling", "program": "dft", "known_error": "We have no test on magnets, and in our tests on 54 other crystals with direct gaps over 1.2 eV, it missed the refractive index measured below the gap by 3% on average."}, "notes": ["The onsets share the error of HSE06's gap. In our tests on 44 magnetic insulators of 3d metals, HSE06 missed the measured gap, mostly an edge of absorption, by 0.7 eV on average, and was usually too wide.", "The remaining notes are on the crystal's structure and ground state.", "r²SCAN binds monovalent Cu in halides too weakly against divalent Cu and the metal, by 0.3 to 0.5 eV for each Cu atom in our tests against measurement. So it makes the real CuCl, CuBr and CuI unstable, and halides with less Cu too stable.", "Without a U, the gap in r²SCAN+rVV10 of a compound with moments on an open d shell can be several times too narrow.", "r²SCAN+rVV10 can choose the wrong magnetic order, or give one to a crystal that really has none."], "caution": "Some of these results are doubtful; see the notes after them.", "values": {"refractive_index_at_long_wavelengths": 1.84, "electronic_permittivity": 3.39, "refractive_index_at_589_nm": 1.92, "refractive_index_at_589_nm_by_polarisation": {"at 56° from b": 1.83, "at 42° from a": 1.94, "at 27° from c": 1.97}, "birefringence_at_long_wavelengths": 0.111, "birefringence_at_589_nm": 0.145, "abbe_number": null, "onset_of_direct_absorption_at_1_per_μm_eV": 2.74, "onset_above_band_gap_eV": 0.02, "onset_of_direct_absorption_at_10_per_μm_eV": 3.67, "direct_absorption_at_589_nm_per_μm": 0, "efficiency_of_an_ideal_solar_cell_0.5_μm_thick_by_direct_absorption_percent": 6.9}, "structure": {"cell": {"a": 6.522, "b": 6.705, "c": 6.95, "alpha": 66.38, "beta": 63.89, "gamma": 64}, "sites": [["Na", "1a", 0, 0, 0], ["Na", "1a", 0.4656, 0.5218, 0.5264], ["Cu", "1a", 0.6779, 0.6829, 0.9419], ["Hg", "1a", 0.187, 0.2007, 0.4152], ["Cl", "1a", 0.3216, 0.604, 0.164], ["Cl", "1a", 0.4065, 0.0951, 0.6625], ["Cl", "1a", 0.5908, 0.895, 0.1767], ["Cl", "1a", 0.7666, 0.4401, 0.7421], ["Cl", "1a", 0.9164, 0.2946, 0.2247], ["Cl", "1a", 1.0141, 0.7896, 0.7188]], "relaxed_in": "r²SCAN+rVV10", "starting_structure": "a calculated one from the Alexandria database"}, "ground_state": {"method": "r²SCAN+rVV10", "program": "dft", "energy_above_hull_meV_per_atom": 38, "magnetic_order": "antiferromagnetic"}, "notes_on_the_results": {"notes": ["Every transition is moved up by 1.51 eV, which makes the least direct gap 2.74 eV, as in HSE06. The band gap in HSE06 is 2.71 eV, and without phonons nothing is absorbed between the two.", "The transition across r²SCAN+rVV10's least direct gap is weak: its Kane energy 2|p|²/m is 0.04 eV, as a mean over polarisations. No transition at that point up to 3.0 eV higher has a mean Kane energy of 1 eV.", "Some polarisation reaches 1 per μm at 2.74 eV, and at 3.29 eV all of them do, a spread of 0.55 eV. The first polarisation lies at 50° from c and the last at 47° from a, 81° apart. In between, the strongest absorption falls back to 0.03 per μm, at 2.97 eV.", "Up to 10 eV, the mean ε₂, smoothed by 0.1 eV, has peaks of 0.60 at 2.8 eV, 1.1 at 3.8 eV, 2.5 at 5.6 eV and 3.3 at 8.2 eV.", "The mean index rises by 0.0998 from 656 to 486 nm, for an Abbe number of 9.2, which doesn't count, since the crystal absorbs at or near those wavelengths.", "Sunlight (AM1.5G) offers 3.9 mA/cm² above the band gap of 2.71 eV, of which a film 500 nm thick on a mirror, with no reflection at its front, absorbs 3.1. With only the radiative loss of a perfect absorber with that gap, a film's efficiency would be 6.9%. That is as uncertain as the absorption near the edge.", "The shift exceeds the gap that it corrects, so the strength of the absorption near the edge is uncertain. Where that absorption is strong, the index is uncertain too, even at long wavelengths. In a magnet one shift for all transitions is crude, and those within an ion's own shell, which colour many such crystals, are missing. If p, d or f levels of Hg form a band edge, spin–orbit coupling mixes them, which can brighten a weak or forbidden transition, though not one that parity forbids, and can shrink the spread between polarisations."]}, "run_times": {"this_property": ["HSE06 single point with band energies (20 atoms, 18 k-points, bands at 9 k-points, spin-polarised): 2.8 min on 16 vCPUs (Intel Xeon).", "r²SCAN+rVV10 single point with independent-particle optics (20 atoms, 90 k-points, 187 bands, k·p interpolation between the k-points, spin-polarised): 5.5 min on 16 vCPUs (Intel Xeon).", "r²SCAN+rVV10 single point with independent-particle optics (20 atoms, 90 k-points, 1 k-point for the optics, 30 empty bands, spin-polarised): 2.3 min on 16 vCPUs (Intel Xeon).", "Together these used 2.8 vCPU-hours."]}}